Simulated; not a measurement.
{"step": "CH3OH* → CH2OH* + H*", "covered_by": "CO*, 4 in the cell, or 3.9 a nm²", "face": "Ir(111)", "about": "Part of a network of reactions for the thermal atomic layer deposition of Ir on itself. The slab was cut from the crystal at rev-vdW-DF2's lattice (a = 3.859 Å), and is 11.1 Å thick, with its lowest 67% of atoms held. In rev-vdW-DF2's tests of this slab with Cl, CO and an adatom, a finer k-mesh than the energies' moved an energy of adsorption by up to 0.02 eV (1.0%), a wider cell (where the site was the same) by 0.05 eV (2.3%), and more held layers by 0.06 eV (2.9%), where the percentages are of those energies' mean size.", "method": "Plane-wave PAW DFT in our DFT code. rev-vdW-DF2 made the structures and vibrations, from starts that learned potentials proposed, and r²SCAN+rVV10, optB88-vdW and RPBE are single points on those structures. optB88-vdW is close kin to rev-vdW-DF2, so their agreement shows little. RPBE has no dispersion, so it binds large fragments too weakly, to the slab and to each other. A star marks what is adsorbed. Energies are electronic, with no zero-point energy unless they say so. PET-MAD ran with D3 dispersion. The slab is Ir96, with its lowest 64 atoms held, in a cell of 1.03 nm² by 27.5 Å, with a dipole correction. Its k-mesh is 2×2 shifted for structures and 3×3 shifted for energies, which are extrapolated from a Gaussian smearing of 0.2 eV. Each energy had a search for lower electronic states. rev-vdW-DF2's also tested for a magnet, and the other methods have spin only where it found one. In a bond or a structure the slab's atoms are marked (s) and the layer's (l), and z is from the slab's highest atom under the layer alone. Atoms count as bonded within 1.22 times the sum of their covalent radii plus 0.1 Å, and hollows of different stacking aren't told apart. Wavenumbers are with the slab held still, so by the reduced mass the stretch of a bond to one of its atoms is too low, by up to about half where that atom is much the lighter. The layer is held still too, so the stretch of a heavy atom's bond to one of its light atoms can be several times too low. The layer's copies are spectators, and whatever the equation names is added to them. Every structure has that same count, which stay whole on the slab but are arranged anew, and its energy is taken against the layer alone, as its own search arranged it, which needn't be the lowest way. What is added can squeeze the spectators into the rest of a small cell, which can cost more than on a wide face at this coverage. Only a metal atom that is added, bare or in a complex, may bond to spectators, and not if one of its ligands is their like. Any other bond to one counts as another species, and so as another step. Whether such a layer would form, or last at a process's temperature, isn't tested here. Each reactant and product is at its lowest found, in a cell of its own with the whole layer.", "the_layer_alone_in_rev-vdW-DF2": {"copies_by_their_bonds": {"C to 1 Ir": 4}}, "search": "The learned potential PET-MAD began 18 scans and 40 guesses with the bonds half made, tried tops in 112 further arrangements of the spectators, and refined the lowest. DFT tried 3 of its lowest paths, and a lower one may exist. Moves between sites, of the spectators too, are taken to be faster than the step.", "known_errors": ["Against 15 barriers of small molecules on Ru, Rh, Ir and NiAl, derived from measurements (three are those of functionals that match molecular beams, one of them RPBE), the mean absolute error was 0.41 eV (46% of the mean size) in rev-vdW-DF2, 0.50 (55%) in r²SCAN+rVV10, 0.35 (39%) in optB88-vdW and 0.16 (18%) in RPBE. On average rev-vdW-DF2 put the 7 from the gas 0.56 eV (77%) too low, the 5 splittings on the surface 0.29 eV (31%) too low and the 3 recombinations 0.28 eV (22%) too high. In rev-vdW-DF2, 29 differences between them of over 0.2 eV (0.87 on average) were 58% off, and 86% had the right sign. So rev-vdW-DF2 missed our pass mark (0.2 eV and 25%, with differences under 50% off and 85% right in sign). RPBE met it. Trends between faces are barely tested. No measured case had a halogen, a precursor or a large ligand, or was on Mo or a silicide.", "That check is of clean faces. Among spectators only two values were checked, water's binding among O on Ru and CO's barrier to burning among O on Rh (with 0.44 of a layer, against the measured 0.5), and the mean absolute error was 0.18 eV (20% of the mean size) in rev-vdW-DF2, 0.33 (37%) in r²SCAN+rVV10, 0.18 (21%) in optB88-vdW and 0.27 (30%) in RPBE. These are too few for a pass.", "A lower arrangement may exist. A fragment that is no step's reactant has seldom had such a start.", "Of 161 random states and tops on covered faces, a search twice as long from another seed found one lower by over 0.1 eV for 29 (18%), by 1.12 eV at most, and only a higher one for 25. It found one for 1 of the 2 that had none.", "In 14 random cases with no spin in the narrower cells, VASP's r²SCAN+rVV10 gave the saddles' heights over their two ends within 0.008 eV of this program's on average (1.0% of their mean size), and 0.04 eV at worst."], "outcome": "The top is a saddle that was converged on DFT's forces, with a negative curvature along its mode. DFT relaxations from its two sides gave the structures before and after it. Those could stop at 0.05 eV/Å, so either may be a shelf and no true minimum.", "top_above_the_reactants_eV": {"covered": {"rev-vdW-DF2": 0.86, "r²SCAN+rVV10": 0.83, "optB88-vdW": 0.98, "RPBE": 1.04, "range": "0.21 eV, 23% of their mean size (0.15 eV without RPBE)"}, "clean": {"rev-vdW-DF2": 0.72, "r²SCAN+rVV10": 0.75, "optB88-vdW": 0.81, "RPBE": 0.75}}, "top_above_the_free_molecule_eV": {"covered": {"rev-vdW-DF2": 0.28, "r²SCAN+rVV10": 0.03, "optB88-vdW": 0.36, "RPBE": 1.28, "range": "1.25 eV, 256% of their mean size (0.33 eV without RPBE)", "signs": "too near zero to tell"}, "clean": {"rev-vdW-DF2": 0.02, "r²SCAN+rVV10": -0.15, "optB88-vdW": 0.08, "RPBE": 0.71}}, "top_above_the_products_eV": {"covered": {"rev-vdW-DF2": 0.91, "r²SCAN+rVV10": 0.98, "optB88-vdW": 0.94, "RPBE": 0.85, "range": "0.13 eV, 14% of their mean size (0.07 eV without RPBE)"}, "clean": {"rev-vdW-DF2": 0.95, "r²SCAN+rVV10": 1.07, "optB88-vdW": 0.97, "RPBE": 0.76}}, "reaction_energy_eV": {"covered": {"rev-vdW-DF2": -0.05, "r²SCAN+rVV10": -0.15, "optB88-vdW": 0.03, "RPBE": 0.19, "range": "0.34 eV, 324% of their mean size (0.18 eV without RPBE)", "signs": "differ, but only by RPBE's"}, "clean": {"rev-vdW-DF2": -0.22, "r²SCAN+rVV10": -0.32, "optB88-vdW": -0.16, "RPBE": -0.01}}, "rise_of_the_top_from_the_clean_face_eV": {"rev-vdW-DF2": 0.26, "r²SCAN+rVV10": 0.18, "optB88-vdW": 0.27, "RPBE": 0.58, "range": "0.40 eV, 124% of their mean size (0.09 eV without RPBE)", "signs": "agree"}, "rates": {"about": "By transition-state theory, at kT/h over the highest in free energy of the top and the two sides, with no tunnelling, diffusion or count of equivalent paths. Where two fragments meet, a constant is per site, and is to be multiplied by both coverages. The adsorbate's atoms vibrate harmonically on a rigid slab, with imaginary modes and those under 50 cm⁻¹ raised to that, which understates the entropy of what is loosely bound. They leave out the layer's own vibrations and the entropy of its arrangements.", "°C": [200, 300, 400], "forward": {"rev-vdW-DF2_zero_point_change_to_the_top_eV": -0.15, "rev-vdW-DF2_prefactor_over_the_top_at_300_°C_per_s": "1.8e+12", "log10_rate_constant_per_s": {"rev-vdW-DF2": [4.6, 6.0, 6.9], "r²SCAN+rVV10": [4.9, 6.2, 7.2], "optB88-vdW": [3.4, 5.0, 6.1], "RPBE": [2.7, 4.4, 5.6], "range": [2.2, 1.8, 1.6], "range_without_RPBE": [1.5, 1.2, 1.1]}}, "backward": {"rev-vdW-DF2_zero_point_change_to_the_top_eV": -0.04, "rev-vdW-DF2_prefactor_over_the_top_at_300_°C_per_s": "1.4e+13", "log10_rate_constant_per_s": {"rev-vdW-DF2": [3.8, 5.5, 6.7], "r²SCAN+rVV10": [3.1, 4.9, 6.2], "optB88-vdW": [3.5, 5.2, 6.4], "RPBE": [4.5, 6.0, 7.1], "range": [1.4, 1.1, 0.9], "range_without_RPBE": [0.7, 0.6, 0.5]}}, "from_the_gas": {"about": "Of an ideal gas that is trapped at every collision, and then either leaves or takes this step, on 15 sites a nm². It assumes a free way to where the path begins, which may be a ready hole in the layer, so the real chance may be orders of magnitude lower.", "collisions_per_site_and_s_at_10_Pa": [14000.0, 13000.0, 12000.0], "log10_chance_per_collision_if_the_way_in_is_free": {"rev-vdW-DF2": [-6.5, -6.0, -5.6], "r²SCAN+rVV10": [-3.8, -3.7, -3.7], "optB88-vdW": [-7.3, -6.7, -6.2], "RPBE": [-17.1, -14.8, -13.1], "range": [13.3, 11.1, 9.4], "range_without_RPBE": [3.5, 3.0, 2.5]}}}, "in_rev-vdW-DF2": {"apart": {"CH3OH*": "O to 1 Ir", "CH2OH*": "C to 1 Ir; O to 1 Ir", "H*": "H to 1 Ir"}, "along_the_path": {"before": {"eV_against_the_top_on_the_structures_mesh": -0.85, "parting_C1–H2_Å": 1.1, "bonded": "O to 1 Ir"}, "top": {"eV_against_the_top_on_the_structures_mesh": 0.0, "parting_C1–H2_Å": 1.47, "bonded": "C to 1 Ir; H to 1 Ir"}, "after": {"eV_against_the_top_on_the_structures_mesh": -0.75, "parting_C1–H2_Å": 2.57, "bonded": "C to 1 Ir; H to 3 Ir; O to 1 Ir"}}, "at_the_top": {"bonds_to_the_slab_Å": {"C1–Ir(s)": [2.32], "H2–Ir(s)": [1.65]}, "own_bonds_Å": {"C1–H3": 1.1, "C1–H4": 1.09, "C1–O5": 1.43, "O5–H6": 0.98}, "bader_charge_e": 0.12, "bader_charges_e": {"C1": 0.36, "H2": 0.04, "H3": 0.07, "H4": 0.09, "O5": -1.02, "H6": 0.57}, "work_function_eV": {"the_layer_alone": 5.99, "with_it": 5.44}, "wavenumbers_cm-1": "793i 119 141 166 251 304 501 540 797 931 1094 1210 1310 1400 2010 2936 3085 3456", "to_the_nearest_spectators_Å": ["H4–C(l) 2.58", "O5–C(l) 3.13", "H2–C(l) 3.83"], "structure_Å": "C1 0.00 0.00 2.12; H2 1.17 0.47 1.37; H3 0.70 0.12 2.97; H4 -0.88 0.63 2.28; O5 -0.44 -1.36 2.05; H6 0.35 -1.95 2.11; Ir(s) 0.42 0.57 -0.09; C(l) -0.96 3.17 1.82; C(l) -3.53 -1.75 1.83; C(l) 4.27 -1.73 1.82"}}, "notes": ["In RPBE the reactant lies above the free molecule at this structure, so barriers and rates from that state mean little there."], "doubts": ["The barrier to getting through the layer from the gas has no estimate here, and may be what limits this step."], "run_times": ["a search for a fragment's layers with the learned potential PET-MAD (136 atoms): 3,047 s on 16 vCPUs (AMD EPYC).", "anneals by molecular dynamics, and relaxations with a learned potential, and not DFT (104 atoms): 102 s on one shared H100.", "relaxations with a learned potential, and not DFT (104 atoms): 1 s on one shared H100.", "rev-vdW-DF2 relaxation of a slab in our DFT code, 5 runs (104 atoms): 62 to 162 s each on 16 vCPUs (AMD EPYC, Intel Xeon).", "rev-vdW-DF2 single point on a slab in our DFT code, with a search for lower electronic states, 3 runs (104 to 110 atoms): 61 to 1,173 s each on 16 vCPUs (AMD EPYC, Intel Xeon).", "a search for a fragment's poses with the learned potential PET-MAD (102 atoms): 256 s on 16 vCPUs (AMD EPYC).", "a search for a step's saddles with the learned potential PET-MAD, 2 runs (102 to 110 atoms): 1,053 to 3,164 s each on 16 vCPUs (AMD EPYC).", "a search for a fragment's poses among spectators with the learned potential PET-MAD (110 atoms): 423 s on 16 vCPUs (AMD EPYC).", "rev-vdW-DF2 search for a saddle and its ends in our DFT code, with the learned potential PET-MAD choosing the steps (110 atoms): 1,257 s on 16 vCPUs (AMD EPYC).", "r²SCAN+rVV10 single point on a slab in our DFT code, with a search for lower electronic states, 2 runs (104 to 110 atoms): 226 to 685 s each on 16 vCPUs (AMD EPYC, Intel Xeon).", "optB88-vdW single point on a slab in our DFT code, with a search for lower electronic states, 2 runs (104 to 110 atoms): 69 to 222 s each on 16 vCPUs (AMD EPYC, Intel Xeon).", "RPBE single point on a slab in our DFT code, with a search for lower electronic states, 2 runs (104 to 110 atoms): 55 to 103 s each on 16 vCPUs (AMD EPYC, Intel Xeon).", "rev-vdW-DF2 force constants of an adsorbate by finite differences in our DFT code (110 atoms): 937 s on 16 vCPUs (Intel Xeon)."]}